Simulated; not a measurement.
{"formula": "MnAl2Te4", "space_group": "P-42m", "property": "magnetocrystalline anisotropy and orbital moments", "method": {"name": "r²SCAN with spin–orbit coupling, in the projected form, by second variation", "program": "dft", "known_error": "On insulators with first-row d³ or high-spin d⁵ ions in our tests, it missed the measured anisotropy by up to 0.35 meV per magnetic atom. On eight of those in the DFT code, second variation missed by up to 0.13 meV, which was half of that crystal's measured value, and gave the wrong sign for one with a tiny anisotropy. r²SCAN has no unique form for spins that can tilt. On 60 random magnets with small cells, in the DFT code but with older PAW data and coarser k-meshes, the spin–orbit part in its multicollinear form, which we trust less, differed from the projected form's by a median of 21%, and had the other sign for 6. In the projected form, second variation came within 10% of self-consistent runs for 56 of the 58 of those that had both."}, "notes": ["In the calculated order, spins are opposed in all of the Mn–Mn pairs at 5.93 Å and in none at 6.23 Å. The real crystal's pattern can be another.", "The anisotropy is for 0 K, and includes the dipolar energy. We haven't tested the orbital moments against measurements.", "The remaining notes are on the crystal's structure and ground state.", "Without a U, the gap in r²SCAN+rVV10 of a compound with moments on an open d shell can be several times too narrow.", "r²SCAN+rVV10 can choose the wrong magnetic order, or give one to a crystal that really has none."], "caution": "Some of these results are doubtful; see the notes after them.", "values": {"anisotropy_constant_MJ_per_m3": -0.18, "anisotropy_energy_meV_per_magnetic_atom": -0.24, "easy_plane_at_right_angles_to": "c", "direction_is_clear_of_the_known_error": false, "orbital_moments_μB": {"spins along c": {"Mn": 0.018}, "spins along a": {"Mn": 0.03}}}, "structure": {"cell": {"a": 5.929, "c": 6.23}, "sites": [["Mn", "1a", 0, 0, 0], ["Al", "2f", 0.5, 0, 0.5], ["Te", "4n", 0.2685, 0.2685, 0.2437]], "relaxed_in": "r²SCAN+rVV10", "starting_structure": "a calculated one from the Alexandria database"}, "ground_state": {"method": "r²SCAN+rVV10", "program": "dft", "energy_above_hull_meV_per_atom": 10, "magnetic_order": "antiferromagnetic"}, "notes_on_the_results": {"notes": ["Spin–orbit coupling is added to the collinear state by second variation. In r²SCAN the spin moments within atomic spheres are Mn ±4.35 μB. Without spin–orbit coupling, and on a rough k-mesh, the gap is about 1.3 eV.", "The spins come out lying in the plane at right angles to c. Along c they cost 0.241 meV per magnetic atom more, so K = −0.176 MJ/m³, to within about 0.003 from the k-points and their smearing. In our tests on insulators semilocal functionals have missed by as much as this K, so which direction is easiest is in some doubt.", "In meV per magnetic atom, the energy along a less that along c is made of −0.262 from spin–orbit coupling in second variation and +0.021 from the dipolar fields between the atoms (without a sample's shape). Half the change in each element's spin–orbit energy is Mn −0.186, Al −0.001, Te −0.072. That splits what two elements cause together equally between them, and would add up to the first part if second order were exact.", "Orbital moments are means over a site's atoms, projected on orthogonalised (Löwdin) atomic orbitals, in second variation, and positive where parallel to the atom's spin.", "The dipolar part is summed over the spin density of the run without spin–orbit coupling. It leaves out each atom's field on itself, taking an atom to be all the points that lie nearest to it. With touching spheres as the atoms, it would be +0.020 meV per magnetic atom, in place of +0.021.", "In its projected form, r²SCAN sees the spin density only along the direction that is being tested, so a tilt of the spins away from that direction has no exchange field.", "The finest k-mesh has 288 points, with a smearing of 0.05 eV. The directions are compared by their free energies at that smearing. The PAW data and the cutoff, of 528 eV, are the defaults of the DFT code.", "The remaining notes are on the crystal's structure and ground state.", "The crystal lies 10 meV per atom above another structure of this formula, one built by analogy with a form of MnIn₂Te₄, in space group I-4."]}, "run_times": {"this_property": ["r²SCAN single point (14 atoms, 36 k-points, spin-polarised): 27 s on 4 vCPUs (Intel Xeon).", "NumPy and SciPy, dipolar sum over the spin density: 14 s on 4 vCPUs (Intel Xeon).", "r²SCAN single point with force-theorem magnetic anisotropy, continued from the converged state (14 atoms, 36 k-points, 288-point k-mesh for the non-self-consistent bands, spin-polarised): 4.3 min on 4 vCPUs (Intel Xeon).", "Together these used 20 vCPU-minutes."]}}